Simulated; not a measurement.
{"formula": "BaNb2O4", "space_group": "Pbcm", "property": "self-trapping of a carrier as a small polaron", "of": {"carrier": "electron"}, "method": {"name": "r²SCAN supercell at one k-point, searched from several distortions in PBEsol, with the carrier's self-interaction avoided by taking its energy from an orbital of the distorted, neutral cell and its forces from a run with a twentieth of it", "program": "VASP 6.6.1, with our DFT code for the permittivities", "known_error": "In 34 cases in oxides and halides, of which only three were free holes, it agreed with measurement on whether a carrier traps itself."}, "notes": ["A starting distortion around a single atom was calculated for Ba and Nb, and for no other element.", "Only a few of the crystal's bonds and sites were distorted, so a trap elsewhere isn't ruled out."], "values": {"trapping_energy_eV": 0.0}, "structure": {"cell": {"a": 5.12, "b": 13.248, "c": 5.907}, "sites": [["Ba", "4d", 0.2085, 0.0038, 0.25], ["Nb", "4c", 0.3481, 0.25, 0], ["Nb", "4d", 0.1533, 0.748, 0.25], ["O", "4d", 0.4815, 0.6519, 0.25], ["O", "4d", 0.4882, 0.8451, 0.25], ["O", "8e", 0.0127, 0.1513, 0.5045]], "relaxed_in": "r²SCAN", "starting_structure": "a guess, made by putting other elements into another crystal's structure, and relaxing or resizing it with learned potentials"}, "ground_state": {"method": "r²SCAN", "program": "our DFT code", "energy_above_hull_meV_per_atom": 44, "magnetic_order": "none"}, "notes_on_the_results": {"notes": ["The supercell has 112 atoms, and its images lie 11.8 Å apart. In that cell, at one mean-value k-point, away from Γ, VASP relaxed four starting distortions with PBEsol, in which none bound the electron, and then the likeliest of them with r²SCAN. In r²SCAN, at that k-point, the undistorted cell's lowest empty orbital is 44% on Nb, 37% on Ba and 20% on O, counting only what lies within spheres about the atoms, which would miss much of it if it is s-like.", "No self-trapped electron was found. From the likeliest starting structure it spread too far to count as localised in both functionals, even when the forces that it exerts on the atoms were artificially increased. So the trapping energy is given as 0. A large polaron, wider than the cell, isn't ruled out.", "The remaining notes are on the crystal's structure and ground state.", "At its size, the gap in r²SCAN is typically 20 to 40% too narrow, by our tests, and can be under half the real one."]}, "run_times": {"this_property": ["Our DFT code, r²SCAN single point (28 atoms, 24 k-points): 14 s on 4 vCPUs (Intel Xeon).", "Our DFT code, r²SCAN DFPT Γ-point phonons, permittivity and Born charges with their ground state (28 atoms, 60 k-points, further k-points of its own for the field's response): 2.8 min on 16 vCPUs (AMD EPYC).", "pydefect, finite-size charge corrections: 5 s on 4 vCPUs (AMD EPYC)."]}}